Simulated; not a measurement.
{"formula": "La3Cu2Ag4", "space_group": "C2/m", "property": "electric field gradients and quadrupole couplings", "method": {"name": "r²SCAN", "program": "dft", "known_error": "In our tests on 74 crystals, 83 quadrupole couplings of various elements lay typically 10% from the measured ones, and within 25% four times in five, though small ones can be far off."}, "notes": ["The gradients are for atoms at rest. Vzz is the tensor's principal value of largest size. A coupling is the size of eQVzz/h, for the isotope's tabulated quadrupole moment Q (Stone, IAEA, INDC(NDS)-0833, 2021). A site's number counts its element's sites in the structure's order."], "caution": "Some of these results are doubtful; see the notes after them.", "structure": {"cell": {"a": 11.101, "b": 4.602, "c": 8.882, "beta": 111.06}, "sites": [["La", "2a", 0, 0, 0], ["La", "4i", 0.3303, 0, 0.3399], ["Cu", "4i", 0.3943, 0, 0.7234], ["Ag", "4i", 0.0528, 0, 0.3799], ["Ag", "4i", 0.2815, 0, 0.9362]], "relaxed_in": "r²SCAN", "starting_structure": "a calculated one from the Alexandria database"}, "values": {"sites": {"La1": {"Vzz_1e21_V_per_m2": 3.3, "asymmetry": 0.0, "isotope": "139La", "quadrupole_coupling_size_MHz": 16.4, "highest_NQR_line_MHz": 3.52}, "La2": {"Vzz_1e21_V_per_m2": 2.98, "asymmetry": 0.05, "isotope": "139La", "quadrupole_coupling_size_MHz": 14.8, "highest_NQR_line_MHz": 3.18}, "Cu": {"Vzz_1e21_V_per_m2": 5.66, "asymmetry": 0.0, "Vzz_axis": "at 88° to its shortest bond (to Ag)", "isotope": "63Cu", "quadrupole_coupling_size_MHz": 30.1, "highest_NQR_line_MHz": 15.1}, "Ag1": {"Vzz_1e21_V_per_m2": 11.4, "asymmetry": 0.31}, "Ag2": {"Vzz_1e21_V_per_m2": 10.5, "asymmetry": 0.48}}}, "ground_state": {"method": "r²SCAN", "program": "dft", "energy_above_hull_meV_per_atom": 25, "magnetic_order": "none"}, "notes_on_the_results": {"notes": ["By Löwdin's projections, Cu's d orbitals hold 9.76 electrons, and dxy + dx²−y² − (dxz + dyz)/2 − dz² is −0.01, with z along the axis of Vzz. These counts move charge from anions to cations, so they compare only between sites with like neighbours, and to about 0.03 electron. A positive imbalance makes Vzz more positive, but uneven p orbitals, which aren't counted, often outweigh it.", "At La1, La2, Ag1 and Ag2, a coarser mesh of k-points may change the gradient by up to a quarter, or by 0.04 × 10²¹ V/m² where it is small."]}, "run_times": {"this_property": ["r²SCAN single point with electric field gradients, 2 runs (9 atoms): 26 s (972 k-points) and 54 s (1,920 k-points) on 16 vCPUs (AMD EPYC).", "r²SCAN single point (9 atoms, 480 k-points): 18 s on 16 vCPUs (AMD EPYC).", "Together these used 26 vCPU-minutes."]}}